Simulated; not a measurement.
{"formula": "Ca3Ir2Zn9", "space_group": "Immm", "property": "electric field gradients and quadrupole couplings", "method": {"name": "r²SCAN", "program": "dft", "known_error": "These runs use's own PAW data, which differ from the ground state's."}, "notes": ["The gradients are for atoms at rest. Vzz is the tensor's principal value of largest size. A coupling is the size of eQVzz/h, for the isotope's tabulated quadrupole moment Q (Stone, IAEA, INDC(NDS)-0833, 2021). A site's number counts its element's sites in the structure's order.", "Spin–orbit coupling is left out, which can move the gradients at and beside Ir. In our tests it moved some heavy elements' by next to nothing, and Bi's in Bi₂Se₃ by over half."], "caution": "Some of these results are doubtful; see the notes after them.", "structure": {"cell": {"a": 4.245, "b": 9.112, "c": 12.85}, "sites": [["Ca", "2a", 0, 0, 0], ["Ca", "4i", 0, 0, 0.3045], ["Ir", "4h", 0, 0.1841, 0.5], ["Zn", "2d", 0.5, 0, 0.5], ["Zn", "8l", 0, 0.2791, 0.1195], ["Zn", "8l", 0, 0.3554, 0.3385]], "relaxed_in": "r²SCAN", "starting_structure": "a calculated one from the Open Quantum Materials Database"}, "values": {"sites": {"Ca1": {"Vzz_1e21_V_per_m2": -1.16, "asymmetry": 0.58, "isotope": "43Ca", "quadrupole_coupling_size_MHz": 1.15, "highest_NQR_line_MHz": 0.237}, "Ca2": {"Vzz_1e21_V_per_m2": -2.12, "asymmetry": 0.31, "isotope": "43Ca", "quadrupole_coupling_size_MHz": 2.09, "highest_NQR_line_MHz": 0.444}, "Ir": {"Vzz_1e21_V_per_m2": -9.04, "asymmetry": 0.59, "Vzz_axis": "along c", "isotope": "191Ir", "quadrupole_coupling_size_MHz": 178, "highest_NQR_line_MHz": 94.2}, "Zn1": {"Vzz_1e21_V_per_m2": 5.27, "asymmetry": 0.74, "isotope": "67Zn", "quadrupole_coupling_size_MHz": 15.5, "highest_NQR_line_MHz": 4.29}, "Zn2": {"Vzz_1e21_V_per_m2": 8.03, "asymmetry": 0.69, "isotope": "67Zn", "quadrupole_coupling_size_MHz": 23.7, "highest_NQR_line_MHz": 6.59}, "Zn3": {"Vzz_1e21_V_per_m2": -6.34, "asymmetry": 0.59, "isotope": "67Zn", "quadrupole_coupling_size_MHz": 18.7, "highest_NQR_line_MHz": 5.3}}}, "ground_state": {"method": "r²SCAN", "program": "dft", "energy_above_hull_meV_per_atom": 35, "magnetic_order": "none"}, "notes_on_the_results": {"notes": ["At Ir, a coarser mesh of k-points changes the gradient by 8%.", "By Löwdin's projections in the DFT code, Ir's d orbitals hold 8.53 electrons, and dxy + dx²−y² − (dxz + dyz)/2 − dz² is −0.04, with z along the axis of Vzz. These counts move charge from anions to cations, so they compare only between sites with like neighbours, and to about 0.03 electron. A positive imbalance makes Vzz more positive, but uneven p orbitals, which aren't counted, often outweigh it.", "The gradient at Ir is less sure than the known error says.", "At Ca1, Ca2, Zn1, Zn2 and Zn3, a coarser mesh of k-points may change the gradient by up to a quarter, or by 0.04 × 10²¹ V/m² where it is small."]}, "run_times": {"this_property": ["r²SCAN single point with electric field gradients (14 atoms, 768 k-points): 60 s on 4 vCPUs (Intel Xeon).", "r²SCAN single point with electric field gradients on a coarser k-mesh as a check (14 atoms, 400 k-points): 56 s on 4 vCPUs (Intel Xeon).", "r²SCAN single point (14 atoms, 400 k-points): 19 s on 16 vCPUs (AMD EPYC).", "Together these used 13 vCPU-minutes."]}}